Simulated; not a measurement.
{"formula": "La3Ag2", "space_group": "P4/mmm", "property": "relaxed structure and formation energy", "method": {"name": "r²SCAN", "program": "dft", "known_error": "On alloys and other crystals with few anions or none in our tests, it missed measured formation enthalpies by 0.05 eV per atom and volumes by 1.5% on average. Its competing phases and elements may have used any of our builds. Put on one zero, their energies agreed within 0.13 meV per atom in nine of ten, but about one magnetic run in fifty ended in another state."}, "notes": ["A learned potential took the relaxation's first steps, and DFT finished it. No distortion of lower symmetry was looked for, except any that an order of spins or orbitals brings, so the crystal may be unstable against one.", "The hull is built from a list of measured and predicted phases of these elements, in the same method. Most of those were relaxed by a learned potential and then loosely by DFT, which in a few left the potential's cell as it was.", "In our tests the cohesive energies of 22 transition metals missed by 0.4 eV per atom on average, and a compound carries its elements' errors in proportion.", "The states at the Fermi level are averaged over about 0.1 eV.", "A label such as La1 counts that element's sites, in the structure's order.", "The formation energy is relative to double hcp La and fcc Ag.", "Our list of phases has no other structure of this formula, so none was compared.", "r²SCAN can give a metal moments that are too large, or that the real one lacks, and can choose the wrong order."], "values": {"formation_energy_eV_per_atom": -0.212, "energy_above_hull_meV_per_atom": 4, "cohesive_energy_eV_per_atom": 3.72, "band_gap_eV": 0.0, "states_at_fermi_level_per_eV_per_atom": 0.91, "unenhanced_sommerfeld_coefficient_mJ_per_K2_per_mol_of_atoms": 2.13, "density_g_per_cm3": 7.02, "volume_Å3_per_atom": 29.94, "magnetic_order": "antiferromagnetic", "kind_of_order_is_decided_in_this_method": true, "net_moment_μB_per_formula_unit": 0.0, "dimensions_of_bonding": 3, "is_polar": false, "nearest_neighbours_Å": {"La–Ag": 3.29, "La–La": 3.78}, "neighbours": {"La1": "8 Ag at 3.31 Å and 6 La (2 at 3.78 and 4 at 3.83 Å)", "La2": "12 La (8 at 3.78 and 4 at 3.83 Å) [cuboctahedron]", "La3": "8 Ag (4 at 3.30 and 4 at 3.31 Å) and 6 La (2 at 3.78 and 4 at 3.83 Å)", "La4": "4 Ag at 3.29 Å and 9 La (5 at 3.78 and 4 at 3.83 Å)", "Ag1": "8 La (4 at 3.30 and 4 at 3.31 Å) and 6 Ag (1 at 3.79, 1 at 3.80 and 4 at 3.83 Å)", "Ag2": "8 La (4 at 3.29 and 4 at 3.31 Å) and 5 Ag (1 at 3.79 and 4 at 3.83 Å)"}, "lowest_mixture_of_other_formulas": [{"formula": "La2Ag", "space_group": "Pnma", "share_of_atoms": 0.6, "formation_energy_eV_per_atom": -0.181, "structure_is_by_analogy": true}, {"formula": "LaAg", "space_group": "Pnma", "share_of_atoms": 0.4, "formation_energy_eV_per_atom": -0.268, "structure_is_by_analogy": true}], "energy_above_that_mixture_meV_per_atom": 4}, "structure": {"cell": {"a": 3.832, "c": 20.391}, "sites": [["La", "1a", 0, 0, 0], ["La", "1d", 0.5, 0.5, 0.5], ["La", "2g", 0, 0, 0.1856], ["La", "2g", 0, 0, 0.3708], ["Ag", "2h", 0.5, 0.5, 0.0931], ["Ag", "2h", 0.5, 0.5, 0.279]], "relaxed_in": "r²SCAN", "before_relaxation": {"source": "a calculated one from the Alexandria database", "space_group": "P4/mmm", "cell": {"a": 3.811, "c": 20.432}, "sites": [["La", "1a", 0, 0, 0], ["La", "1d", 0.5, 0.5, 0.5], ["La", "2g", 0, 0, 0.1891], ["La", "2g", 0, 0, 0.3763], ["Ag", "2h", 0.5, 0.5, 0.0943], ["Ag", "2h", 0.5, 0.5, 0.2829]]}}, "notes_on_the_results": {"notes": ["The relaxed crystal is itself among the listed phases, one from Alexandria."]}, "run_times": {"relaxation_and_ground_state": ["The learned potential PET-MAD, first guess at the structure, which DFT may not use (10 atoms): 15 s on 4 vCPUs (AMD EPYC).", "r²SCAN single point, 10 runs (10 atoms): from 11 s (128 k-points, light settings) to 41 s (162 k-points, spin-polarised, light settings) on 4 vCPUs (AMD EPYC), summing to 4.9 min.", "r²SCAN single point, 10 runs (spin-polarised): from 17 s (20 atoms, 64 k-points, light settings) to 2.7 min (40 atoms, 50 k-points, light settings) on 16 vCPUs (AMD EPYC), summing to 8.9 min.", "r²SCAN relaxation, 4 runs: from 13 s (10 atoms, 324 k-points, 4 steps) to 4.2 min (40 atoms, 50 k-points, spin-polarised, 5 steps) on 16 vCPUs (AMD EPYC), summing to 5.1 min.", "r²SCAN single point with band energies (20 atoms, 154 k-points, bands at 122 k-points, spin-polarised): 2.2 min on 16 vCPUs (AMD EPYC).", "Together these used 4.6 vCPU-hours."]}}